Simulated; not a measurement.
{"molecule": "ReO2Br", "what": "How bromodioxorhenium ionises, takes up an electron and breaks into ions, in the gas", "formula": "BrO2Re", "about": "Each species is calculated as one molecule in vacuum, in its lowest form found. Molecules are chosen to fill series, and some have never been made.", "series": ["The ions of MO2Br, in the gas", "The ions of ReO2X, in the gas", "The ions of ReOₙBr, in the gas", "Ions by the loss of O from MO2Br, in the gas", "Ions by the loss of O from ReO2X, in the gas", "Ions by the loss of O from ReOₙBr, in the gas", "Ions by the loss of Br from MO2Br, in the gas", "Ions by the loss of X from ReO2X, in the gas", "Ions by the loss of Br from ReOₙBr, in the gas"], "method": {"program": "PySCF 2.15.1, with density fitting. Our own code converges most of its orbitals, by direct minimisation, moves the atoms, and does some of its sums in a faster order.", "structures": "Relaxed in ωB97X-D3(BJ) and def2-TZVP (def2-SVP on C and H past 12 atoms), with core potentials beyond Kr, and with diffuse s and p functions for an anion. Differences of its forces gave the harmonic vibrations. Hirshfeld's charges and spins rest on spherical, spin-restricted Hartree–Fock atoms in their ground configurations, with fractional fillings.", "search": "A neutral's shapes, conformers and spins were searched with the learned potential OrbMol-v2, and then with DFT. Each ion was relaxed in its likely spins, first in def2-SVP, from the neutral's structure, from forms that the potential proposed and, with up to 8 atoms, from stretched and bent ones. It's the lowest form that any start reached, even if its bonds changed. Other isomers weren't searched for, and may lie lower.", "energies": "Differences of single points on those structures, with all electrons and scalar relativity (X2C), in x2c-TZVPPall with diffuse s, p and d functions (on H, x2c-TZVPall with a diffuse s). Each electronic state is the lowest found in ωB97X-D3(BJ), and the other methods start from it. Open shells are unrestricted, and so is a singlet where that was found to lower it. The main method is ωB97M-V, whose VV10 term is added after convergence, and B2GP-PLYP is a double hybrid. Each species has the spin that is lowest in ωB97M-V, unless all three other functionals put another lower. PBE0, and r²SCAN more so, tend to spread a hole or an extra electron too widely, which makes such ions too stable. An anion counts only if it holds its electron, in ωB97M-V and at its own structure, since the energy of one that doesn't depends on the basis.", "CCSD(T)": "On BHandHLYP's determinant of the same state, in x2c-QZVPPall with diffuse s to f functions (on H, x2c-TZVPPall with diffuse s and p). The empty orbitals are cut to the natural ones with fillings over about 10⁻⁴, and MP2 adds the rest. The valence is correlated, with the outer core of groups 1 to 12 and the filled d shell of groups 13 and 14. It isn't extrapolated to a complete basis.", "shared_terms": "Every method's value includes the same spin–orbit shift, from two-component X2C with Boettger's screening, in a split-valence basis, with 30% exact and 70% non-collinear Slater exchange, whose spin part is scaled where a transition metal's spin would otherwise change. In tests that scaling itself lowered a state by up to 0.14 eV (2% of an ionisation energy), and which states had it isn't recorded. The shift can also miss much of a degenerate level's lowering, which matters most in small radicals of heavy metals. Adiabatic values and thresholds are for 0 K, with the same unscaled zero-point energies. Vertical ones have none. An affinity is positive where the anion lies below the neutral."}, "checks_against_measurements": ["On 24 measured vertical ionisation energies of transition metals' compounds (d⁰ and d¹⁰ halides and oxides, metallocenes and two carbonyls), ωB97M-V is off by a mean of 0.22 eV (2.3%), which passes the limit of 5% that was set beforehand, as do its trends. It had no case like this one, so this counts as unchecked.", "On 23 measured adiabatic ionisation energies of transition metals' compounds (small oxides, carbonyls, Cp compounds and three monofluorides), ωB97M-V is off by a mean of 0.22 eV (2.9%), which passes the limit of 5% that was set beforehand, as do its trends. It had no case like this one, so this counts as unchecked.", "On 36 measured adiabatic electron affinities of transition metals' compounds (mostly oxides and carbonyls, with only two halides), ωB97M-V is off by a mean of 0.20 eV (9.8%), which passes the limit of 12% that was set beforehand, as do its trends. It had no case like this one, so this counts as unchecked.", "On 14 measured vertical detachment energies (two thirds of them of metal halides' closed-shell anions), ωB97M-V is off by a mean of 0.13 eV (2.7%), but that is too few to judge. It gave no value for 1 more. Its mean signed error is -2.0%, and its largest is 0.22 eV. Its differences between related molecules are 17% off, and 5 of the 5 that are clearly not zero have the right sign. The other methods' mean errors are PBE0-D3(BJ) 11.1% on 14, r²SCAN-D4 15.0% on 14, B2GP-PLYP-D3(BJ) 5.4% on 14, CCSD(T) 1.2% on 14.", "On 16 measured thresholds of dissociative ionisation (of halomethanes, three hydrides and three carbonyls), ωB97M-V is off by a mean of 0.25 eV (2.1%), which passes the limit of 3% that was set beforehand, as do its trends. It had no case like this one, so this counts as unchecked.", "Vertical affinities and the other thresholds have no check of their own."], "check_of_the_search": "120 of these molecules, of up to 25 atoms, were drawn at random and calculated again from other starts, with twice the search. Of 63 main-group ones, 59 kept their ionisation energies and adiabatic affinity within 0.05 eV (about 0.5% of an ionisation energy), and in 1 a value changed by over 0.2 eV or only one search found the ion. Of 57 with a transition metal, 54 kept their ionisation energies and adiabatic affinity within 0.05 eV (about 0.5% of an ionisation energy), and in none a value changed by over 0.2 eV or only one search found the ion.", "check_in_a_second_code": "Psi4 1.11 repeated ωB97M-V's single points for 56 small molecules drawn at random, from its own first guess and with no search for the electronic state. Of 99 adiabatic ionisation energies and affinities, 88 agree within 0.02 eV (about 0.2% of an ionisation energy, or 1% of an affinity), and 9 differ by over 0.1 eV. In 8 of those Psi4's total energies are the higher, as they would be if it stopped in a higher state. The median difference is 0.3 meV. ", "doubts": ["Some of these results are doubtful; see the notes after them."], "ionisation": {"vertical_ionisation_energy": {"eV": {"ωB97M-V": 9.9, "PBE0-D3(BJ)": 9.67, "r²SCAN-D4": 9.5, "B2GP-PLYP-D3(BJ)": 10.1, "CCSD(T)": 9.7}, "agreement": "They agree on its sign, and span 0.60 eV (6% of ωB97M-V's).", "of_which_eV": {"spin–orbit": 0.13}}, "adiabatic_ionisation_energy": {"eV": {"ωB97M-V": 9.75, "PBE0-D3(BJ)": 9.51, "r²SCAN-D4": 9.34, "B2GP-PLYP-D3(BJ)": 9.5, "CCSD(T)": 9.62}, "agreement": "They agree on its sign, and span 0.41 eV (4% of ωB97M-V's).", "of_which_eV": {"zero-point": 0.01, "spin–orbit": 0.1}}, "the_ion's_relaxation_from_the_neutral's_structure_in_ωB97M-V_eV": -0.13, "the_orbital_that_is_emptied_in_ωB97M-V": {"percent_on": {"Re 5d": 66, "Re 6s": 24, "O 2p": 9}, "rms_radius_Å": 1.3, "without_that_electron_it_is_a": "doublet"}}, "attachment": {"vertical_electron_affinity": {"eV": {"ωB97M-V": 2.35, "PBE0-D3(BJ)": 2.29, "r²SCAN-D4": 2.17, "B2GP-PLYP-D3(BJ)": 2.06, "CCSD(T)": 2.15}, "agreement": "They agree on its sign, and span 0.29 eV (12% of ωB97M-V's).", "of_which_eV": {"spin–orbit": -0.1}}, "adiabatic_electron_affinity": {"eV": {"ωB97M-V": 2.59, "PBE0-D3(BJ)": 2.5, "r²SCAN-D4": 2.42, "B2GP-PLYP-D3(BJ)": 2.33, "CCSD(T)": 2.45}, "agreement": "They agree on its sign, and span 0.26 eV (10% of ωB97M-V's).", "of_which_eV": {"zero-point": 0.01, "spin–orbit": -0.1}}, "anion's_vertical_detachment_energy": {"eV": {"ωB97M-V": 2.8, "PBE0-D3(BJ)": 2.68, "r²SCAN-D4": 2.49, "B2GP-PLYP-D3(BJ)": 2.56, "CCSD(T)": 2.63}, "agreement": "They agree on its sign, and span 0.31 eV (11% of ωB97M-V's).", "of_which_eV": {"spin–orbit": -0.16}}, "the_ion's_relaxation_from_the_neutral's_structure_in_ωB97M-V_eV": -0.23, "the_extra_electron's_orbital_in_the_relaxed_anion_in_ωB97M-V": {"percent_on": {"Re 5d": 68, "O 2p": 15, "Br 4p": 9}, "rms_radius_Å": 1.5, "note": "One of the two states is a broken-symmetry singlet, which can make this orbital too local.", "without_that_electron_it_is_a": "singlet"}}, "breaking": {"a_threshold_is": "The least energy that an electron has to bring, for two parts at rest in their lowest forms. An ion can appear later than that, since no barrier or rate of breaking is calculated, and attachment happens only at the molecule's resonances, which aren't calculated either. A negative threshold means that the step gives out energy. To break a bond into neutrals or an ion pair, an electron usually has to excite the molecule first, which can take several eV more than the energy given. Only the breaks that are listed were calculated, and another, such as one within a ligand or the loss of H2 or HX, may need less.", "breaks": [{"parts": [{"species": "ReOBr", "name": "bromooxorhenium", "spins": {"ReOBr": "triplet", "ReOBr⁺": "quartet", "ReOBr⁻": "doublet"}, "in_ωB97M-V_eV": {"adiabatic ionisation energy": 8.93, "adiabatic electron affinity": 2.16}}, {"species": "O", "name": "oxygen atom", "spins": {"O": "triplet", "O⁺": "quartet", "O⁻": "doublet"}, "in_ωB97M-V_eV": {"adiabatic ionisation energy": 13.79, "adiabatic electron affinity": 1.47}}], "thresholds": [{"bond dissociation energy at 0 K": "ReO2Br → ReOBr + O", "eV": {"ωB97M-V": 6.61, "PBE0-D3(BJ)": 6.64, "r²SCAN-D4": 7.03, "B2GP-PLYP-D3(BJ)": 7.05, "CCSD(T)": 6.86}, "agreement": "They agree on its sign, and span 0.44 eV (7% of ωB97M-V's).", "of_which_eV": {"zero-point": -0.09, "spin–orbit": -0.14}}, {"dissociative ionisation": "e⁻ + ReO2Br → ReOBr⁺ + O + 2 e⁻", "eV": {"ωB97M-V": 15.55, "PBE0-D3(BJ)": 15.35, "r²SCAN-D4": 15.69, "B2GP-PLYP-D3(BJ)": 15.92, "CCSD(T)": 15.66}, "agreement": "They agree on its sign, and span 0.57 eV (4% of ωB97M-V's).", "of_which_eV": {"zero-point": -0.09, "spin–orbit": 0.11}, "dissociation_energy_of_ReO2Br⁺_into_these_in_ωB97M-V_eV": 5.79}, {"dissociative ionisation": "e⁻ + ReO2Br → ReOBr + O⁺ + 2 e⁻", "eV": {"ωB97M-V": 20.4, "PBE0-D3(BJ)": 20.47, "r²SCAN-D4": 20.72, "B2GP-PLYP-D3(BJ)": 20.7, "CCSD(T)": 20.37}, "agreement": "They agree on its sign, and span 0.35 eV (2% of ωB97M-V's).", "of_which_eV": {"zero-point": -0.09, "spin–orbit": -0.14}, "dissociation_energy_of_ReO2Br⁺_into_these_in_ωB97M-V_eV": 10.65}, {"dissociative attachment": "e⁻ + ReO2Br → ReOBr⁻ + O", "eV": {"ωB97M-V": 4.45, "PBE0-D3(BJ)": 4.63, "r²SCAN-D4": 5.05, "B2GP-PLYP-D3(BJ)": 4.91, "CCSD(T)": 4.63}, "agreement": "They agree on its sign, and span 0.60 eV (13% of ωB97M-V's).", "of_which_eV": {"zero-point": -0.11, "spin–orbit": -0.22}, "dissociation_energy_of_ReO2Br⁻_into_these_in_ωB97M-V_eV": 7.04}, {"dissociative attachment": "e⁻ + ReO2Br → ReOBr + O⁻", "eV": {"ωB97M-V": 5.14, "PBE0-D3(BJ)": 5.27, "r²SCAN-D4": 5.54, "B2GP-PLYP-D3(BJ)": 5.68, "CCSD(T)": 5.47}, "agreement": "They agree on its sign, and span 0.54 eV (11% of ωB97M-V's).", "of_which_eV": {"zero-point": -0.09, "spin–orbit": -0.14}, "dissociation_energy_of_ReO2Br⁻_into_these_in_ωB97M-V_eV": 7.73}, {"ion pair": "e⁻ + ReO2Br → ReOBr⁺ + O⁻ + e⁻", "eV": {"ωB97M-V": 14.08, "PBE0-D3(BJ)": 13.99, "r²SCAN-D4": 14.2, "B2GP-PLYP-D3(BJ)": 14.55, "CCSD(T)": 14.26}, "agreement": "They agree on its sign, and span 0.56 eV (4% of ωB97M-V's).", "of_which_eV": {"zero-point": -0.09, "spin–orbit": 0.11}}]}, {"parts": [{"species": "ReO2", "name": "rhenium dioxide", "spins": {"ReO2": "quartet", "ReO2⁺": "triplet", "ReO2⁻": "triplet"}, "in_ωB97M-V_eV": {"adiabatic ionisation energy": 9.34, "adiabatic electron affinity": 2.61}}, {"species": "Br", "name": "bromine atom", "spins": {"Br": "doublet", "Br⁺": "triplet", "Br⁻": "singlet"}, "in_ωB97M-V_eV": {"adiabatic ionisation energy": 11.71, "adiabatic electron affinity": 3.23}}], "thresholds": [{"bond dissociation energy at 0 K": "ReO2Br → ReO2 + Br", "eV": {"ωB97M-V": 4.07, "PBE0-D3(BJ)": 4.07, "r²SCAN-D4": 4.21, "B2GP-PLYP-D3(BJ)": 4.38, "CCSD(T)": 4.15}, "agreement": "They agree on its sign, and span 0.31 eV (8% of ωB97M-V's).", "of_which_eV": {"zero-point": -0.04, "spin–orbit": -0.05}}, {"dissociative ionisation": "e⁻ + ReO2Br → ReO2⁺ + Br + 2 e⁻", "eV": {"ωB97M-V": 13.41, "PBE0-D3(BJ)": 13.37, "r²SCAN-D4": 13.39, "B2GP-PLYP-D3(BJ)": 13.34, "CCSD(T)": 13.33}, "agreement": "They agree on its sign, and span 0.08 eV (1% of ωB97M-V's).", "of_which_eV": {"zero-point": -0.03, "spin–orbit": -0.09}, "dissociation_energy_of_ReO2Br⁺_into_these_in_ωB97M-V_eV": 3.66}, {"dissociative ionisation": "e⁻ + ReO2Br → ReO2 + Br⁺ + 2 e⁻", "eV": {"ωB97M-V": 15.78, "PBE0-D3(BJ)": 15.82, "r²SCAN-D4": 16.02, "B2GP-PLYP-D3(BJ)": 16.05, "CCSD(T)": 15.83}, "agreement": "They agree on its sign, and span 0.27 eV (2% of ωB97M-V's).", "of_which_eV": {"zero-point": -0.04, "spin–orbit": -0.1}, "dissociation_energy_of_ReO2Br⁺_into_these_in_ωB97M-V_eV": 6.03}, {"dissociative attachment": "e⁻ + ReO2Br → ReO2⁻ + Br", "eV": {"ωB97M-V": 1.47, "PBE0-D3(BJ)": 1.71, "r²SCAN-D4": 1.93, "B2GP-PLYP-D3(BJ)": 1.94, "CCSD(T)": 1.68}, "agreement": "They agree on its sign, and span 0.47 eV (32% of ωB97M-V's).", "of_which_eV": {"zero-point": -0.05, "spin–orbit": -0.09}, "dissociation_energy_of_ReO2Br⁻_into_these_in_ωB97M-V_eV": 4.05}, {"dissociative attachment": "e⁻ + ReO2Br → ReO2 + Br⁻", "eV": {"ωB97M-V": 0.84, "PBE0-D3(BJ)": 0.81, "r²SCAN-D4": 0.88, "B2GP-PLYP-D3(BJ)": 1.15, "CCSD(T)": 0.89}, "agreement": "They agree on its sign, and span 0.34 eV (40% of ωB97M-V's).", "of_which_eV": {"zero-point": -0.04, "spin–orbit": 0.11}, "dissociation_energy_of_ReO2Br⁻_into_these_in_ωB97M-V_eV": 3.43}, {"ion pair": "e⁻ + ReO2Br → ReO2⁺ + Br⁻ + e⁻", "eV": {"ωB97M-V": 10.18, "PBE0-D3(BJ)": 10.11, "r²SCAN-D4": 10.06, "B2GP-PLYP-D3(BJ)": 10.11, "CCSD(T)": 10.07}, "agreement": "They agree on its sign, and span 0.12 eV (1% of ωB97M-V's).", "of_which_eV": {"zero-point": -0.03, "spin–orbit": 0.07}}]}], "notes": ["In ωB97M-V the lowest dissociative ionisation here is e⁻ + ReO2Br → ReO2⁺ + Br + 2 e⁻, at 13.41 eV. It's the lowest in the other methods too.", "In ωB97M-V the lowest dissociative attachment here is e⁻ + ReO2Br → ReO2 + Br⁻, at 0.84 eV. It's the lowest in the other methods too."]}, "structures": [{"species": "ReO2Br", "spin": "singlet", "spins_relaxed": ["singlet", "triplet"], "electronic_energies_of_other_low_spins_over_this_one_eV": {"triplet": {"ωB97M-V": 0.33, "PBE0-D3(BJ)": 0.23, "r²SCAN-D4": 0.25, "B2GP-PLYP-D3(BJ)": 0.42}}, "starts_relaxed": {"by the learned potential": 34, "by DFT": 10}, "in_ωB97X-D3(BJ)": {"parts": [{"part": "Re", "count": 1, "Hirshfeld_charge_e": 0.55}, {"part": "O", "count": 2, "distances_Å": {"Re–O": 1.676}, "Hirshfeld_charge_e": -0.26}, {"part": "Br", "count": 1, "distances_Å": {"Re–Br": 2.345}, "Hirshfeld_charge_e": -0.03}], "angles_degrees": {"Br–Re–O": [123], "O–Re–O": [115]}, "zero_point_energy_eV": 0.189, "harmonic_wavenumbers_cm⁻¹": "107 145 268 372 1042 1114", "atoms_Å": "Re 0.000 0.000 0.000; O 0.306 -1.647 0.061; O -1.534 0.405 -0.541; Br 1.589 1.608 0.623"}}, {"species": "ReO2Br⁺", "spin": "doublet", "⟨S²⟩_in_ωB97M-V": 0.75, "starts_relaxed": {"by the learned potential": 20, "by DFT": 8}, "in_ωB97X-D3(BJ)": {"parts": [{"part": "Re", "count": 1, "Hirshfeld_charge_e": 1.01, "Hirshfeld_spin": 0.89}, {"part": "O", "count": 2, "distances_Å": {"Re–O": 1.656}, "Hirshfeld_charge_e": -0.12, "Hirshfeld_spin": 0.04}, {"part": "Br", "count": 1, "distances_Å": {"Re–Br": 2.295}, "Hirshfeld_charge_e": 0.22, "Hirshfeld_spin": 0.03}], "angles_degrees": {"Br–Re–O": [116], "O–Re–O": [111]}, "zero_point_energy_eV": 0.201, "harmonic_wavenumbers_cm⁻¹": "140 172 310 392 1088 1144", "atoms_Å": "Re 0.000 0.000 0.000; O 0.498 -1.532 -0.384; O -1.325 0.429 -0.896; Br 1.657 1.581 0.149"}}, {"species": "ReO2Br⁻", "spin": "doublet", "⟨S²⟩_in_ωB97M-V": 0.75, "spins_relaxed": ["doublet", "quartet"], "starts_relaxed": {"by the learned potential": 24, "by DFT": 9}, "in_ωB97X-D3(BJ)": {"parts": [{"part": "Re", "count": 1, "Hirshfeld_charge_e": 0.17, "Hirshfeld_spin": 0.82}, {"part": "O", "count": 2, "distances_Å": {"Re–O": 1.711}, "Hirshfeld_charge_e": -0.42, "Hirshfeld_spin": 0.04}, {"part": "Br", "count": 1, "distances_Å": {"Re–Br": 2.446}, "Hirshfeld_charge_e": -0.32, "Hirshfeld_spin": 0.1}], "angles_degrees": {"Br–Re–O": [118], "O–Re–O": [124]}, "zero_point_energy_eV": 0.174, "harmonic_wavenumbers_cm⁻¹": "132 161 222 320 940 1033", "atoms_Å": "Re 0.000 0.000 0.000; O 0.546 -1.613 0.172; O -1.553 0.427 -0.579; Br 1.540 1.800 0.608"}}], "notes_on_the_results": {"doubts": ["CCSD(T) is unsure, since its triples move it by 0.70 eV for e⁻ + ReO2Br → ReOBr + O⁺ + 2 e⁻ (and over 0.6 eV for 2 more thresholds).", "The singlet of ReO2⁺ lies too close to its triplet to be sure of its spin.", "In the reference determinant of B2GP-PLYP-D3(BJ), ReO2Br⁺ at the neutral's structure is a mixture of spins (⟨S²⟩ is 1.07, against 0.75 for a pure doublet), which makes B2GP-PLYP-D3(BJ) less sure.", "In ωB97M-V, ReO2Br at the anion's structure is a mixture of spins (⟨S²⟩ is 0.41, against 0.00 for a pure singlet), and no energy is corrected for that."]}, "run_times": ["search over shapes, conformers and spins, with the learned potential OrbMol-v2, 3 runs (3 to 4 atoms): 13 to 25 s each on 4 vCPUs (AMD EPYC).", "ωB97X-D3(BJ) relaxations of a neutral species, with its vibrations, and its single points in four functionals and with spin–orbit coupling, and its ions at that structure, its Hartree–Fock orbitals and its dipole in small fields, in PySCF, 5 runs (1 to 4 atoms): 18 to 1,665 s each on 4 vCPUs (AMD EPYC).", "CCSD(T) in a quadruple-zeta basis, in PySCF, 6 runs (4 atoms): 162 to 734 s each on 16 vCPUs (AMD EPYC).", "search over the ions' shapes, conformers and spins, with the learned potential OrbMol-v2, 3 runs (3 to 4 atoms): 17 to 25 s each on 4 vCPUs (AMD EPYC).", "ωB97X-D3(BJ) relaxations of a cation, with its vibrations, and its single points in four functionals and with spin–orbit coupling, in PySCF, 5 runs (1 to 4 atoms): 7 to 903 s each on 4 vCPUs (AMD EPYC, Intel Xeon).", "ωB97X-D3(BJ) relaxations of an anion, with its vibrations, and its single points in four functionals and with spin–orbit coupling, in PySCF, 5 runs (1 to 4 atoms): 10 to 1,455 s each on 4 vCPUs (AMD EPYC, Intel Xeon).", "CCSD(T) in a quadruple-zeta basis, in PySCF, 12 runs (3 atoms): 143 to 446 s each on 8 vCPUs (AMD EPYC, Intel Xeon).", "CCSD(T) in a quadruple-zeta basis, in PySCF, 6 runs (1 atoms): 5 to 16 s each on 4 vCPUs (AMD EPYC).", "a repeat of a neutral's Hartree–Fock orbitals, in PySCF (4 atoms): 31 s on 16 vCPUs (AMD EPYC).", "a repeat of two charges' ωB97M-V single points, for the orbital between them, in PySCF (4 atoms): 95 s on 4 vCPUs (AMD EPYC)."]}